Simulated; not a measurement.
{"formula": "Ba2AgZn3Sn4", "space_group": "P-4m2", "property": "Bader charges", "method": {"name": "r²SCAN, with Bader's analysis of the density", "program": "our DFT code", "known_error": "In our tests on over 100 crystals, our DFT code's and VASP's mean charges of an element differed by 0.01 e in the median, and by about 0.3 e at most, in perchlorates, where our DFT code's match a calculation with all the electrons."}, "notes": ["Sites are numbered by element in the order of the structure's list, and are given only where an element's atoms differ by 0.05 e or more.", "A Bader charge is not an oxidation state: in a salt it's usually smaller, and in an alloy it also counts how the atoms share the space.", "Our own script averages the atoms' charges, and gives any maximum of the density on a bond between two like atoms of a non-metal or metalloid to those atoms.", "Electrons between the atoms, as in an electride, count as an atom's unless the density has a maximum there.", "The values leave out spin–orbit coupling."], "structure": {"cell": {"a": 4.781, "c": 11.319}, "sites": [["Ba", "2g", 0, 0.5, 0.2444], ["Ag", "1a", 0, 0, 0], ["Zn", "1b", 0.5, 0.5, 0], ["Zn", "2g", 0, 0.5, 0.6344], ["Sn", "1c", 0.5, 0.5, 0.5], ["Sn", "1d", 0, 0, 0.5], ["Sn", "2g", 0, 0.5, 0.8711]], "relaxed_in": "r²SCAN", "starting_structure": "a calculated one from the Alexandria database"}, "values": {"mean_charges_e": {"Ba": 1.25, "Ag": -0.43, "Zn": -0.11, "Sn": -0.43}, "charges_of_unlike_sites_e": {"Zn1": -0.02, "Zn2": -0.16, "Sn1": -0.4, "Sn2": -0.38, "Sn3": -0.48}, "mean_basin_volumes_Å3": {"Ba": 27.7, "Ag": 23.6, "Zn": 19.8, "Sn": 30.1}}, "ground_state": {"method": "r²SCAN", "program": "our DFT code", "energy_above_hull_meV_per_atom": 7, "magnetic_order": "none"}, "run_times": {"this_property": ["Our DFT code, r²SCAN single point with Bader charges (10 atoms, 384 k-points): 39 s on 4 vCPUs (AMD EPYC)."]}}